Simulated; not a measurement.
{"title": "On InF₃(01-12), AlCl(CH₃)₂ hands one Cl to one In atom that has 2 already, and leaves with one of the surface's halogen atoms", "sort": "barrier of a ligand exchange", "process": "A model of a step in thermal atomic layer etching. Materials and reagents are varied systematically, so this pair needn't be a known or workable etch.", "equation": "F* + AlCl(CH₃)₂ → Cl* + AlF(CH₃)₂", "notation": "A star marks what is bound to the surface. Each gas is the one written molecule, though some would condense or form dimers, as those of Al and Ga do strongly.", "surface": "InF₃(01-12). The reacting atom is one of the top In atoms, chosen for its low coordination. Before any exchange it has 6 F as neighbours, of which no F is terminal. Only paths that hand the ligand to that atom were searched. It already carries 2 Cl in place of as many of the surface's F, in the lowest form that a search with the potential and DFT's relaxations found. That state may be metastable, since the learned potential met a form 0.34 eV below its own lowest, in which a ligand was no longer bonded to the reacting atom, and which DFT didn't calculate.", "series": [{"series": "On fluorides and fluorinated surfaces, AlCl(CH₃)₂ hands one Cl to a metal atom that has 2 already, and leaves with one of the surface's halogen atoms", "what_changes": "the surface", "here": "InF₃(01-12)"}, {"series": "On InF₃(01-12), a reagent hands one Cl to one In atom that has 2 already, and leaves with one of the surface's halogen atoms", "what_changes": "the reagent", "here": "AlCl(CH₃)₂"}, {"series": "On InF₃(01-12), AlCl(CH₃)₂ hands one Cl after another to one In atom", "what_changes": "the number that the atom has already", "here": 2}], "method": {"slab": "The slab was cut from the crystal, at r²SCAN+rVV10's lattice, as a stoichiometric and nonpolar one whose ending the learned potential PET-MAD chose. Both its sides were relaxed in r²SCAN+rVV10 before its lowest atoms were held. As it relaxed, the face rebuilt itself, so that its top octahedra share edges in pairs, and none has a terminal F. For this record DFT relaxed all but the 24 held atoms of the slab's 96 (In₂₄Cl₂F₇₀), in a periodic cell of 11.46 by 11.74 Å at 61° (1.17 nm²) that is 27.5 Å high.", "dft": "Plane-wave PAW DFT, with a cutoff of 570 eV (around which the plane waves fade out), the Γ point alone, Gaussian smearing of 0.02 eV and a dipole correction. Each gas is one molecule in a box, at the same cutoff. Structures were converged on r²SCAN+rVV10's own forces, to 0.03 eV/Å unless a doubt says otherwise, by our optimiser, in which a learned potential only chooses the next point. Each energy is then a single point with a search for lower electronic states, magnetic ones included. The values in HSE06-D3(BJ), rev-vdW-DF2, RPBE and ωB97M-V are such single points on r²SCAN+rVV10's structures, and not those methods' own minima or saddles. RPBE has no dispersion term, so can put a state that dispersion binds, as it does a large adsorbed molecule, far too high.", "search": "Paths were searched with the potential PET-MAD (PET-MAD-S 1.6, learned from r²SCAN without spin), with D3(BJ) added. From 16 choices of reacting atoms it relaxed 324 poses with the bonds half made, tried to climb from 65 of them to saddles, and drove the bonds from 20 other starts, and found 6 paths, repeats included. The choices were of these sorts: Al goes to a bridging F of the same In atom; Al goes to a bridging F that isn't bonded to that In atom. One of the lowest paths was then tried in DFT. A lower path, or another reaction altogether, may exist. Any barrier between the gas and the path's start wasn't searched for in DFT. Where a path's products lie above its saddle, it was ranked mostly by their energy in the potential. The potential also searched for deeper bound states, from about 30 starts in which the ligand had already passed. In r²SCAN+rVV10, none had a rise to the products over 0.1 eV above the path's largest.", "zero_point_terms": "They are harmonic, from the vibrations of 20 atoms at and around the reacting bonds, with all the others held."}, "known_errors": ["This sort missed our check against the temperatures at which chlorosilanes begin to exchange Cl for F on fluoride powders, which tests only an order. Over 14 cases, the path's highest point over the free reagent in r²SCAN+rVV10 put 16 of 22 like pairs (73%) in the measured order, where the mark was 75% and chance gives 50%. No other reagent or sort of surface was tested. Si(CH₃)₄, which doesn't react, lay above SiCl₄ on 5 of the 5 fluorides that have both values, where the mark was 5 of 6. No single step's measured barrier was found.", "A search with twice the effort and another seed led DFT to a highest saddle or a product over 0.1 eV lower in 8 of 28 repeated cases (by up to 1.19 eV), and to another sort of outcome in 3. On bare oxides alone, it found a lower one in 4 of 7. A finer k-mesh changed 14 cases' energies by 0.003 eV on average (0.4% of their mean size), and by at most 0.01.", "Molecules and crystals passed our check of the changes between like cases, against measured or tabulated enthalpies, which include the vibrations that these energies lack. r²SCAN+rVV10's mean errors, with their shares of the enthalpies' mean size, were 0.17 eV (5%) for 19 sublimations of halides, 0.10 eV (9%) for 13 gaseous dimers and adducts, 0.31 eV (33%) for 9 gas reactions that each exchange two to four F for Cl (half of it from InF₃ alone) and 0.33 eV (35%) for 4 reactions that form gaseous acetylacetonates. In the first two groups its values mostly lie above the enthalpies. On r²SCAN+rVV10's structures the four shares were 4, 8, 50 and 52% in HSE06-D3(BJ); 11, 10, 39 and 46% in rev-vdW-DF2; 43, 42, 41 and 53% in RPBE; 4, 5, 35 and 24% in ωB97M-V.", "Energies are electronic ones, extrapolated to no smearing, with no zero-point, thermal or entropy terms and no spin–orbit coupling. They hold for this slab and coverage, and the slab's size wasn't varied for this case."], "doubts": ["Some of these results are doubtful; see the notes after them."], "reacting_bonds": {"site_and_mechanism": "Al goes to a bridging F that isn't bonded to that In atom", "bonds_to_form": ["Cl98–In22", "Al97–F86"], "bonds_to_break": ["Al97–Cl98"]}, "outcome": "No saddle was found. The atoms were dragged into the product's bonding, and fell out of it when they were let go. So as far as it was followed, the step needs only the rise to the products apart. The rest of the way to the gas wasn't calculated.", "values": [{"quantity": "rise with no saddle", "definition": "The energy of the products apart less that of the path's start. r²SCAN+rVV10 found no saddle on the way. The other methods didn't test for one.", "eV": {"r²SCAN+rVV10": 2.15, "HSE06-D3(BJ)": 1.94, "rev-vdW-DF2": 1.73, "RPBE": 0.59, "ωB97M-V": 2.06}, "agreement": "The slab's 4 methods with dispersion span 0.42 eV, or 20% of r²SCAN+rVV10's value.", "zero_point_term_to_add_eV": {"r²SCAN+rVV10": -0.08}}, {"quantity": "adsorption energy", "definition": "The energy of the path's start less that of the reactants apart. It's negative where the gas binds. That state is a chemically bound adduct, with Al97–F89 formed. Only places near the reacting sites were searched.", "eV": {"r²SCAN+rVV10": -2.38, "HSE06-D3(BJ)": -2.2, "rev-vdW-DF2": -2.02, "RPBE": -0.63, "ωB97M-V": -2.31}, "agreement": "The slab's 4 methods with dispersion agree on the sign, and span 0.36 eV, or 15% of r²SCAN+rVV10's value. RPBE, without dispersion, has the same sign as r²SCAN+rVV10.", "zero_point_term_to_add_eV": {"r²SCAN+rVV10": 0.08}}, {"quantity": "reaction energy", "definition": "The energy of the products apart less that of the reactants apart. It's negative where the step releases energy. The surface after was relaxed from this path's end, and may not be in its lowest form.", "eV": {"r²SCAN+rVV10": -0.23, "HSE06-D3(BJ)": -0.26, "rev-vdW-DF2": -0.3, "RPBE": -0.04, "ωB97M-V": -0.24}, "agreement": "The slab's 4 methods with dispersion agree on the sign, and span 0.07 eV, or 30% of r²SCAN+rVV10's value. RPBE, without dispersion, has the same sign as r²SCAN+rVV10.", "zero_point_term_to_add_eV": {"r²SCAN+rVV10": 0.0}}], "notes": ["Once the gas had left, the ligand moved to another atom, from In22 to In19 and In23."], "states": {"about": "All of these are r²SCAN+rVV10's, unless a key names another method. An atom's number is its place in the cell, and a bonded neighbour is any atom within about 1.3 times the sum of the covalent radii, which at a saddle can be a mere contact. Energies count from the surface before the step, with any arriving gas far away. A slab's gap and edges are those of the whole thin slab at its k-points, surface states and underside included, so they aren't the material's own. Where a molecule has no bound empty level, its LUMO is a state of its box. The dipole is the whole cell's, and is positive where its positive end is on top.", "in_order": [{"state": "the surface before the step", "is": "a minimum", "bonded_neighbours_Å": {"In22": "F85 2.07, F41 2.08, F73 2.10, F87 2.12, Cl95 2.46, Cl96 2.57", "F86": "In23 2.07, In19 2.11"}, "bader_charges_e": {"In22": 2.08, "F86": -0.74}, "gap_eV": {"r²SCAN+rVV10": 3.78, "HSE06-D3(BJ)": 4.82}, "band_edges_from_the_vacuum_eV": {"r²SCAN+rVV10": {"highest_filled": -8.6, "lowest_empty": -4.82}, "HSE06-D3(BJ)": {"highest_filled": -9.31, "lowest_empty": -4.49}}, "dipole_e_Å": 0.0}, {"state": "the arriving gas", "is": "a molecule of AlC₂H₆Cl", "lengths_Å": {"Al97–Cl98": 2.11}, "bonded_neighbours_Å": {"Al97": "C103 1.94, C99 1.94, Cl98 2.11", "Cl98": "Al97 2.11"}, "bader_charges_e": {"Al97": 2.36, "Cl98": -0.85}, "homo_lumo_gap_eV": {"r²SCAN+rVV10": 5.82, "HSE06-D3(BJ)": 6.49}}, {"state": "the path's start", "is": "a minimum", "energy_eV": -2.38, "lengths_Å": {"Cl98–In22": 3.92, "Al97–F86": 1.79, "Al97–Cl98": 2.48}, "bonded_neighbours_Å": {"In22": "F85 2.07, F87 2.08, F41 2.10, F73 2.10, Cl95 2.50, Cl96 2.57", "F86": "Al97 1.79, In19 2.28, In23 2.45", "Al97": "F89 1.79, F86 1.79, C99 1.94, C103 2.23, H106 2.01, Cl98 2.48", "Cl98": "Al97 2.48, In23 2.49"}, "bader_charges_e": {"In22": 2.07, "F86": -0.87, "Al97": 2.49, "Cl98": -0.68, "sum over the atoms from the gas": 0.54}, "gap_eV": {"r²SCAN+rVV10": 2.56, "HSE06-D3(BJ)": 3.53}, "dipole_e_Å": 0.07, "other_bonds_since_the_reactants": "In19–C103, In23–Cl98, F89–Al97 and Al97–H106 formed, and In19–F89 parted"}, {"state": "the path's end", "is": "no minimum, but the point to which the atoms were dragged", "energy_eV": -2.14, "lengths_Å": {"Cl98–In22": 3.03, "Al97–F86": 1.76, "Al97–Cl98": 3.22}, "other_bonds_since_the_reactants": "In19–C103, In23–Cl98 and F89–Al97 formed, and In19–F89 and In23–F86 parted"}, {"state": "the surface after the step", "is": "a minimum", "lengths_Å": {"Cl98–In22": 4.5}, "bonded_neighbours_Å": {"In22": "F85 2.07, F41 2.08, F73 2.10, F87 2.11, Cl95 2.47, Cl96 2.56", "Cl98": "In23 2.44, In19 2.56"}, "bader_charges_e": {"In22": 2.07, "Cl98": -0.55}, "gap_eV": {"r²SCAN+rVV10": 3.76, "HSE06-D3(BJ)": 4.79}, "band_edges_from_the_vacuum_eV": {"r²SCAN+rVV10": {"highest_filled": -8.59, "lowest_empty": -4.83}, "HSE06-D3(BJ)": {"highest_filled": -9.29, "lowest_empty": -4.5}}, "dipole_e_Å": -0.02, "other_bonds_since_the_reactants": "In19–Cl98 and In23–Cl98 formed"}, {"state": "the leaving gas", "is": "a molecule of AlC₂H₆F", "lengths_Å": {"Al97–F86": 1.66}, "bonded_neighbours_Å": {"F86": "Al97 1.66", "Al97": "F86 1.66, C103 1.94, C99 1.94"}, "bader_charges_e": {"F86": -0.89, "Al97": 2.41}, "homo_lumo_gap_eV": {"r²SCAN+rVV10": 6.15, "HSE06-D3(BJ)": 6.68}}]}, "structures": {"about": "Positions in Å of the reacting groups and the atoms that hold them, with the vacuum along +z. The minima and saddles are r²SCAN+rVV10's. The slab is periodic in its plane, so two bonded atoms may be printed a cell apart.", "the path's start": "In19 1.78 -5.21 14.96; In22 1.97 -0.31 14.93; In23 -1.39 -2.37 15.08; F41 1.35 0.58 13.13; F73 3.00 1.46 15.38; F85 3.56 -0.96 13.77; F86 -0.38 -4.59 15.31; F87 0.58 -1.80 14.45; F89 -0.66 -6.78 16.58; Cl95 0.08 0.69 16.22; Cl96 3.59 -1.18 16.73; Al97 -0.40 -5.06 17.04; Cl98 -0.20 -2.61 17.25; C99 -1.50 -5.09 18.64; H100 -1.67 -6.11 19.00; H101 -1.07 -4.50 19.45; H102 -2.47 -4.65 18.43; C103 1.79 -5.49 17.20; H104 2.15 -6.52 17.23; H105 2.61 -4.79 17.37; H106 1.23 -5.41 18.16", "the surface after the step": "In19 1.52 -5.29 14.90; In22 2.01 -0.16 14.94; In23 -1.39 -2.42 14.90; F41 1.40 0.65 13.12; F73 3.18 1.50 15.49; F85 3.50 -1.04 13.81; F87 0.53 -1.60 14.50; F89 6.21 3.57 16.16; Cl95 0.17 0.76 16.31; Cl96 3.44 -1.27 16.75; Cl98 -0.08 -3.90 16.33"}, "notes_on_the_results": {"doubts": ["The path was followed only to where the leaving halogen is still bonded to the surface, so a saddle may follow, and the rise may be larger."]}, "run_times": ["search for low forms with the learned potential PET-MAD and D3(BJ), 3 runs (96 atoms): 831 to 1,127 s each on 16 vCPUs (AMD EPYC, Intel Xeon).", "r²SCAN+rVV10 relaxation, with the learned potential PET-MAD choosing the steps, 15 runs (96 to 106 atoms): 27 to 241 s each on 16 vCPUs (AMD EPYC, AMD EPYC 9755, Intel Xeon 6975P-C).", "r²SCAN+rVV10 single point, with a search for lower electronic states, 17 runs (96 to 106 atoms): 36 to 102 s each on 16 vCPUs (AMD EPYC, AMD EPYC 9755, Intel Xeon 6975P-C).", "search for a molecule's low forms with the learned potential OrbMol-v2, 2 runs (10 atoms): 18 to 21 s each on 8 vCPUs (AMD EPYC).", "search for the step's paths with the learned potential PET-MAD and D3(BJ) (106 atoms): 5,750 s on 16 vCPUs (Intel Xeon).", "r²SCAN+rVV10 relaxation of a molecule in the DFT code, with the learned potential PET-MAD choosing the steps, 3 runs (10 atoms): 19 to 26 s each on 8 vCPUs (AMD EPYC, AMD EPYC 9755).", "r²SCAN+rVV10 single point of a molecule in the DFT code, with a search for lower electronic states, 5 runs (10 atoms): 26 to 54 s each on 8 vCPUs (AMD EPYC, AMD EPYC 9755).", "r²SCAN+rVV10 search for saddles and their ends in the DFT code, with the learned potential PET-MAD choosing the steps (106 atoms): 423 s on 16 vCPUs (AMD EPYC).", "rev-vdW-DF2 single point of a molecule in the DFT code, with a search for lower electronic states, 4 runs (10 atoms): 18 to 37 s each on 8 vCPUs (AMD EPYC, Intel Xeon).", "RPBE single point of a molecule in the DFT code, with a search for lower electronic states, 4 runs (10 atoms): 11 to 19 s each on 8 vCPUs (AMD EPYC, Intel Xeon).", "HSE06-D3(BJ) single point of a molecule in the DFT code, with a search for lower electronic states, 4 runs (10 atoms): 29 to 37 s each on 8 vCPUs (AMD EPYC, AMD EPYC 9755).", "ωB97M-V single point of a molecule in the DFT code, with a search for lower electronic states, 2 runs (10 atoms): 50 to 99 s each on 8 vCPUs (AMD EPYC, Intel Xeon).", "rev-vdW-DF2 single point, with a search for lower electronic states, 4 runs (96 atoms): 29 to 62 s each on 16 vCPUs (AMD EPYC, AMD EPYC 9755).", "RPBE single point, with a search for lower electronic states, 4 runs (96 atoms): 19 to 34 s each on 16 vCPUs (AMD EPYC, AMD EPYC 9755).", "HSE06-D3(BJ) single point, with a search for lower electronic states (96 atoms): 23 s on one H100.", "ωB97M-V single point, with a search for lower electronic states (96 atoms): 23 s on one H100.", "rev-vdW-DF2 single points on 2 structures in the DFT code, with a search for lower electronic states (106 atoms): 117 s on 16 vCPUs (Intel Xeon).", "RPBE single points on 2 structures in the DFT code, with a search for lower electronic states (106 atoms): 84 s on 16 vCPUs (Intel Xeon 6975P-C).", "HSE06-D3(BJ) single points on 2 structures in the DFT code, with a search for lower electronic states (106 atoms): 28 s on one H100.", "ωB97M-V single points on 2 structures in the DFT code, with a search for lower electronic states (106 atoms): 63 s on one H100.", "r²SCAN+rVV10 force constants by finite differences in the DFT code, 3 runs (96 to 106 atoms): 341 to 944 s each on 16 vCPUs (AMD EPYC, AMD EPYC 9755).", "r²SCAN+rVV10 force constants by finite differences in the DFT code, 2 runs (10 atoms): 241 to 336 s each on 8 vCPUs (AMD EPYC, AMD EPYC 9755).", "search for bound states with the learned potential PET-MAD and D3(BJ) (106 atoms): 600 s on 16 vCPUs (AMD EPYC).", "HSE06-D3(BJ) single point, with a search for lower electronic states, 3 runs (96 atoms): 14 to 15 s each on one H200.", "ωB97M-V single point, with a search for lower electronic states, 3 runs (96 atoms): 20 to 23 s each on one H200.", "r²SCAN+rVV10 relaxation of a molecule in the DFT code, with the learned potential OrbMol-v2 choosing the steps, 2 runs (10 atoms): 19 to 28 s each on 16 vCPUs (AMD EPYC).", "a run of the DFT code that needed more memory, 2 runs (10 atoms): 33 to 49 s each on 8 vCPUs (AMD EPYC).", "ωB97M-V single point of a molecule in the DFT code, with a search for lower electronic states, 2 runs (10 atoms): 17 to 19 s each on one H200."]}